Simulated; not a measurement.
{"formula": "RbSbO2", "space_group": "C2/c", "property": "Bader charges", "method": {"name": "r²SCAN, with Bader's analysis of the density", "program": "our DFT code", "known_error": "In our tests on over 100 crystals, our DFT code's and VASP's mean charges of an element differed by 0.01 e in the median, and by about 0.3 e at most, in perchlorates, where our DFT code's match a calculation with all the electrons."}, "notes": ["A Bader charge is not an oxidation state: in a salt it's usually smaller, and in an alloy it also counts how the atoms share the space.", "Our own script averages the atoms' charges, and gives any maximum of the density on a bond between two like atoms of a non-metal or metalloid to those atoms.", "The values leave out spin–orbit coupling.", "The remaining notes are on the crystal's structure and ground state.", "The gap in r²SCAN is typically 20 to 30% too narrow, by our tests."], "caution": "The crystal's structure or ground state is in some doubt; see the notes after the results.", "values": {"mean_charges_e": {"Rb": 0.85, "Sb": 1.81, "O": -1.33}, "mean_basin_volumes_Å3": {"Rb": 26.5, "Sb": 24.5, "O": 16.7}}, "structure": {"cell": {"a": 8, "b": 9.021, "c": 5.596, "beta": 123.32}, "sites": [["Rb", "4e", 0, 0.1415, 0.25], ["Sb", "4e", 0, 0.5892, 0.25], ["O", "8f", 0.1756, 0.4528, 0.21]], "relaxed_in": "r²SCAN", "starting_structure": "a calculated one from the Materials Project"}, "ground_state": {"method": "r²SCAN", "program": "our DFT code", "energy_above_hull_meV_per_atom": 0, "magnetic_order": "none"}, "notes_on_the_results": {"notes": ["The remaining notes are on the crystal's structure and ground state.", "Learned potentials relaxed some other structures of this formula and put them higher, and DFT didn't calculate them, so one may still be lower."]}, "run_times": {"this_property": ["Our DFT code, r²SCAN single point with Bader charges (8 atoms, 224 k-points): 11 s on 4 vCPUs (AMD EPYC)."]}}